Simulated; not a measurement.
{"molecule": "MoF5(NiPr2)", "what": "How (diisopropylamido)pentafluoromolybdenum ionises, takes up an electron and breaks into ions, in the gas", "formula": "C6H14F5MoN", "ligands": {"NiPr2": "diisopropylamido"}, "about": "Each species is calculated as one molecule in vacuum, in its lowest form found. Molecules are chosen to fill series, and some have never been made.", "series": ["The ions of MoF5X, in the gas", "Ions by the loss of F from MoF5X, in the gas", "Ions by the loss of X from MoF5X, in the gas"], "method": {"program": "PySCF 2.15.1, with density fitting. Our own code converges most of its orbitals, by direct minimisation, moves the atoms, and does some of its sums in a faster order.", "structures": "Relaxed in ωB97X-D3(BJ) and def2-TZVP (def2-SVP on C and H past 12 atoms), with core potentials beyond Kr, and with diffuse s and p functions for an anion. Differences of its forces gave the harmonic vibrations. Hirshfeld's charges and spins rest on spherical, spin-restricted Hartree–Fock atoms in their ground configurations, with fractional fillings.", "search": "A neutral's shapes, conformers and spins were searched with the learned potential OrbMol-v2, and then with DFT. Each ion was relaxed in its likely spins, first in def2-SVP, from the neutral's structure, from forms that the potential proposed and, with up to 8 atoms, from stretched and bent ones. NiPr2⁺ also started with a hydrogen moved on to the radical's N, O or S. An ion is given in the lowest form that any start reached, even if its bonds changed. Other isomers weren't searched for, and may lie lower.", "energies": "Differences of single points on those structures, with all electrons and scalar relativity (X2C), in x2c-TZVPPall with diffuse s, p and d functions (on H, x2c-TZVPall with a diffuse s). Each electronic state is the lowest found in ωB97X-D3(BJ), and the other methods start from it. Open shells are unrestricted, and so is a singlet where that was found to lower it. The main method is ωB97M-V, whose VV10 term is added after convergence, and B2GP-PLYP is a double hybrid. Each species has the spin that is lowest in ωB97M-V, unless all three other functionals put another lower. PBE0, and r²SCAN more so, tend to spread a hole or an extra electron too widely, which makes such ions too stable. An anion counts only if it holds its electron, in ωB97M-V and at its own structure, since the energy of one that doesn't depends on the basis.", "shared_terms": "Every method's value includes the same spin–orbit shift, from two-component X2C with Boettger's screening, in a split-valence basis, with 30% exact and 70% non-collinear Slater exchange, whose spin part is scaled where a transition metal's spin would otherwise change. In tests that scaling itself lowered a state by up to 0.14 eV (2% of an ionisation energy), and which states had it isn't recorded. The shift can also miss much of a degenerate level's lowering, which matters most in small radicals of heavy metals. Adiabatic values and thresholds are for 0 K, with the same unscaled zero-point energies. Vertical ones have none. An affinity is positive where the anion lies below the neutral.", "neutrals_whose_search_was_refined_in_PBE0-D3(BJ)_in_dft": ["MoF5(NiPr2)", "MoF5", "NiPr2"]}, "checks_against_measurements": ["On 24 measured vertical ionisation energies of transition metals' compounds (d⁰ and d¹⁰ halides and oxides, metallocenes and two carbonyls), ωB97M-V is off by a mean of 0.22 eV (2.3%), which passes the limit of 5% that was set beforehand, as do its trends. It had no case like this one, so this counts as unchecked.", "On 23 measured adiabatic ionisation energies of transition metals' compounds (small oxides, carbonyls, Cp compounds and three monofluorides), ωB97M-V is off by a mean of 0.22 eV (2.9%), which passes the limit of 5% that was set beforehand, as do its trends. It had no case like this one, so this counts as unchecked.", "On 36 measured adiabatic electron affinities of transition metals' compounds (mostly oxides and carbonyls, with only two halides), ωB97M-V is off by a mean of 0.20 eV (9.8%), which passes the limit of 12% that was set beforehand, as do its trends. It had no case like this one, so this counts as unchecked.", "On 14 measured vertical detachment energies (two thirds of them of metal halides' closed-shell anions), ωB97M-V is off by a mean of 0.13 eV (2.7%), but that is too few to judge. It gave no value for 1 more. Its mean signed error is -2.0%, and its largest is 0.22 eV. Its differences between related molecules are 17% off, and 5 of the 5 that are clearly not zero have the right sign. The other methods' mean errors are PBE0-D3(BJ) 11.1% on 14, r²SCAN-D4 15.0% on 14, B2GP-PLYP-D3(BJ) 5.4% on 14, CCSD(T) 1.2% on 14.", "On 16 measured thresholds of dissociative ionisation (of halomethanes, three hydrides and three carbonyls), ωB97M-V is off by a mean of 0.25 eV (2.1%), which passes the limit of 3% that was set beforehand, as do its trends. It had no case like this one, so this counts as unchecked.", "Vertical affinities and the other thresholds have no check of their own."], "check_of_the_search": "120 of these molecules, of up to 25 atoms, were drawn at random and calculated again from other starts, with twice the search. Of 63 main-group ones, 59 kept their ionisation energies and adiabatic affinity within 0.05 eV (about 0.5% of an ionisation energy), and in 1 a value changed by over 0.2 eV or only one search found the ion. Of 57 with a transition metal, 54 kept their ionisation energies and adiabatic affinity within 0.05 eV (about 0.5% of an ionisation energy), and in none a value changed by over 0.2 eV or only one search found the ion.", "check_in_a_second_code": "Psi4 1.11 repeated ωB97M-V's single points for 56 small molecules drawn at random, from its own first guess and with no search for the electronic state. Of 99 adiabatic ionisation energies and affinities, 88 agree within 0.02 eV (about 0.2% of an ionisation energy, or 1% of an affinity), and 9 differ by over 0.1 eV. In 8 of those Psi4's total energies are the higher, as they would be if it stopped in a higher state. The median difference is 0.3 meV. ", "doubts": ["Some of these results are doubtful; see the notes after them."], "ionisation": {"vertical_ionisation_energy": {"eV": {"ωB97M-V": 9.94, "PBE0-D3(BJ)": 9.77, "r²SCAN-D4": 9.52, "B2GP-PLYP-D3(BJ)": 10.07}, "agreement": "They agree on its sign, and span 0.55 eV (6% of ωB97M-V's).", "of_which_eV": {"spin–orbit": 0.0}}, "adiabatic_ionisation_energy": {"eV": {"ωB97M-V": 9.05, "PBE0-D3(BJ)": 8.93, "r²SCAN-D4": 8.79, "B2GP-PLYP-D3(BJ)": 9.26}, "agreement": "They agree on its sign, and span 0.47 eV (5% of ωB97M-V's).", "of_which_eV": {"zero-point": -0.01, "spin–orbit": 0.0}}, "the_ion's_relaxation_from_the_neutral's_structure_in_ωB97M-V_eV": -0.88, "the_orbital_that_is_emptied_in_ωB97M-V": {"percent_on": {"N 2p": 47, "Mo 4d": 17, "C 2p": 16, "F 2p": 15}, "rms_radius_Å": 1.9, "without_that_electron_it_is_a": "doublet"}}, "attachment": {"vertical_electron_affinity": {"eV": {"ωB97M-V": 3.12, "PBE0-D3(BJ)": 2.89, "r²SCAN-D4": 2.46, "B2GP-PLYP-D3(BJ)": 2.69}, "agreement": "They agree on its sign, and span 0.66 eV (21% of ωB97M-V's).", "of_which_eV": {"spin–orbit": 0.01}}, "adiabatic_electron_affinity": {"eV": {"ωB97M-V": 3.57, "PBE0-D3(BJ)": 3.33, "r²SCAN-D4": 3.0, "B2GP-PLYP-D3(BJ)": 3.14}, "agreement": "They agree on its sign, and span 0.57 eV (16% of ωB97M-V's).", "of_which_eV": {"zero-point": 0.06, "spin–orbit": 0.0}}, "anion's_vertical_detachment_energy": {"eV": {"ωB97M-V": 3.9, "PBE0-D3(BJ)": 3.63, "r²SCAN-D4": 3.16, "B2GP-PLYP-D3(BJ)": 4.12}, "agreement": "They agree on its sign, and span 0.96 eV (25% of ωB97M-V's).", "of_which_eV": {"spin–orbit": 0.0}}, "the_ion's_relaxation_from_the_neutral's_structure_in_ωB97M-V_eV": -0.39, "the_extra_electron's_orbital_in_the_relaxed_anion_in_ωB97M-V": {"percent_on": {"Mo 4d": 68, "F 2p": 23, "beyond the free atoms' filled and partly filled shells": 6}, "rms_radius_Å": 1.4, "note": "One of the two states is a broken-symmetry singlet, which can make this orbital too local.", "without_that_electron_it_is_a": "singlet"}}, "breaking": {"a_threshold_is": "The least energy that an electron has to bring, for two parts at rest in their lowest forms. An ion can appear later than that, since no barrier or rate of breaking is calculated, and attachment happens only at the molecule's resonances, which aren't calculated either. A negative threshold means that the step gives out energy. To break a bond into neutrals or an ion pair, an electron usually has to excite the molecule first, which can take several eV more than the energy given. Only the breaks that are listed were calculated, and another, such as one within a ligand or the loss of H2 or HX, may need less.", "breaks": [{"parts": [{"species": "MoF4(NiPr2)", "name": "(diisopropylamido)tetrafluoromolybdenum", "spins": {"MoF4(NiPr2)": "doublet"}, "notes": ["Its ions weren't calculated here."]}, {"species": "F", "name": "fluorine atom", "spins": {"F": "doublet", "F⁺": "triplet", "F⁻": "singlet"}, "in_ωB97M-V_eV": {"adiabatic ionisation energy": 17.43, "adiabatic electron affinity": 3.34}}], "thresholds": [{"bond dissociation energy at 0 K": "MoF5(NiPr2) → MoF4(NiPr2) + F", "eV": {"ωB97M-V": 3.16, "PBE0-D3(BJ)": 3.22, "r²SCAN-D4": 3.76, "B2GP-PLYP-D3(BJ)": 3.46}, "agreement": "They agree on its sign, and span 0.60 eV (19% of ωB97M-V's).", "of_which_eV": {"zero-point": -0.08, "spin–orbit": -0.01}}, {"dissociative ionisation": "e⁻ + MoF5(NiPr2) → MoF4(NiPr2) + F⁺ + 2 e⁻", "eV": {"ωB97M-V": 20.59, "PBE0-D3(BJ)": 20.65, "r²SCAN-D4": 21.29, "B2GP-PLYP-D3(BJ)": 20.83}, "agreement": "They agree on its sign, and span 0.70 eV (3% of ωB97M-V's).", "of_which_eV": {"zero-point": -0.08, "spin–orbit": 0.0}, "dissociation_energy_of_MoF5(NiPr2)⁺_into_these_in_ωB97M-V_eV": 11.54}, {"dissociative attachment": "e⁻ + MoF5(NiPr2) → MoF4(NiPr2) + F⁻", "eV": {"ωB97M-V": -0.17, "PBE0-D3(BJ)": 0.0, "r²SCAN-D4": 0.47, "B2GP-PLYP-D3(BJ)": 0.11}, "agreement": "They disagree on its sign, and span 0.64 eV (376% of ωB97M-V's).", "of_which_eV": {"zero-point": -0.08, "spin–orbit": 0.0}, "dissociation_energy_of_MoF5(NiPr2)⁻_into_these_in_ωB97M-V_eV": 3.4}]}, {"parts": [{"species": "MoF5", "name": "molybdenum pentafluoride", "spins": {"MoF5": "doublet", "MoF5⁺": "singlet", "MoF5⁻": "triplet"}, "in_ωB97M-V_eV": {"adiabatic ionisation energy": 10.23, "adiabatic electron affinity": 3.35}}, {"species": "NiPr2", "name": "diisopropylaminyl radical", "spins": {"NiPr2": "doublet", "NiPr2⁺": "singlet", "NiPr2⁻": "singlet"}, "in_ωB97M-V_eV": {"adiabatic ionisation energy, to NiPr2⁺ (rearranged)": 4.59, "adiabatic electron affinity": 0.74}, "notes": ["NiPr2⁺ has 1 stretched or broken C–H bond (1.97 Å) and 1 new N–H contact at a bonding distance (1.02 Å).", "In the search's def2-SVP, the lowest form with the neutral's bonds is a triplet 3.8 eV higher, which may not be a minimum."]}], "thresholds": [{"bond dissociation energy at 0 K": "MoF5(NiPr2) → MoF5 + NiPr2", "eV": {"ωB97M-V": 1.8, "PBE0-D3(BJ)": 1.89, "r²SCAN-D4": 2.18, "B2GP-PLYP-D3(BJ)": 2.39}, "agreement": "They agree on its sign, and span 0.59 eV (33% of ωB97M-V's).", "of_which_eV": {"zero-point": -0.16, "spin–orbit": -0.01}}, {"dissociative ionisation": "e⁻ + MoF5(NiPr2) → MoF5⁺ + NiPr2 + 2 e⁻", "eV": {"ωB97M-V": 12.03, "PBE0-D3(BJ)": 11.95, "r²SCAN-D4": 11.86, "B2GP-PLYP-D3(BJ)": 12.36}, "agreement": "They agree on its sign, and span 0.50 eV (4% of ωB97M-V's).", "of_which_eV": {"zero-point": -0.11, "spin–orbit": 0.0}, "dissociation_energy_of_MoF5(NiPr2)⁺_into_these_in_ωB97M-V_eV": 2.98}, {"dissociative ionisation": "e⁻ + MoF5(NiPr2) → MoF5 + NiPr2⁺ (rearranged) + 2 e⁻", "eV": {"ωB97M-V": 6.39, "PBE0-D3(BJ)": 6.53, "r²SCAN-D4": 6.92, "B2GP-PLYP-D3(BJ)": 6.98}, "agreement": "They agree on its sign, and span 0.59 eV (9% of ωB97M-V's).", "of_which_eV": {"zero-point": -0.07, "spin–orbit": -0.01}, "dissociation_energy_of_MoF5(NiPr2)⁺_into_these_in_ωB97M-V_eV": -2.66}, {"dissociative attachment": "e⁻ + MoF5(NiPr2) → MoF5⁻ + NiPr2", "eV": {"ωB97M-V": -1.55, "PBE0-D3(BJ)": -1.28, "r²SCAN-D4": -0.7, "B2GP-PLYP-D3(BJ)": -0.86}, "agreement": "They agree on its sign, and span 0.85 eV (55% of ωB97M-V's).", "of_which_eV": {"zero-point": -0.19, "spin–orbit": 0.0}, "dissociation_energy_of_MoF5(NiPr2)⁻_into_these_in_ωB97M-V_eV": 2.02}, {"dissociative attachment": "e⁻ + MoF5(NiPr2) → MoF5 + NiPr2⁻", "eV": {"ωB97M-V": 1.06, "PBE0-D3(BJ)": 1.25, "r²SCAN-D4": 1.53, "B2GP-PLYP-D3(BJ)": 1.66}, "agreement": "They agree on its sign, and span 0.60 eV (57% of ωB97M-V's).", "of_which_eV": {"zero-point": -0.26, "spin–orbit": -0.01}, "dissociation_energy_of_MoF5(NiPr2)⁻_into_these_in_ωB97M-V_eV": 4.63}, {"ion pair": "e⁻ + MoF5(NiPr2) → MoF5⁻ + NiPr2⁺ (rearranged) + e⁻", "eV": {"ωB97M-V": 3.04, "PBE0-D3(BJ)": 3.36, "r²SCAN-D4": 4.04, "B2GP-PLYP-D3(BJ)": 3.73}, "agreement": "They agree on its sign, and span 1.00 eV (33% of ωB97M-V's).", "of_which_eV": {"zero-point": -0.11, "spin–orbit": 0.0}}]}], "notes": ["Some or all of the channels that give an ion of MoF4(NiPr2) are missing here, and they may need much less than those given.", "In ωB97M-V the form found of MoF5(NiPr2)⁺ lies 2.66 eV above MoF5 and NiPr2⁺ (rearranged), so it's at best metastable, and a loose complex of those would be lower."]}, "structures": [{"species": "MoF5(NiPr2)", "spin": "singlet", "in_ωB97X-D3(BJ)": {"parts": [{"part": "Mo", "count": 1, "Hirshfeld_charge_e": 1.02}, {"part": "F", "count": 1, "distances_Å": {"Mo–F": 1.868}, "Hirshfeld_charge_e": -0.26}, {"part": "F", "count": 3, "distances_Å": {"Mo–F": 1.851}, "Hirshfeld_charge_e": -0.23}, {"part": "F", "count": 1, "distances_Å": {"Mo–F": 1.842}, "Hirshfeld_charge_e": -0.21}, {"part": "NiPr2", "count": 1, "distances_Å": {"Mo–N": 1.89}, "Hirshfeld_charge_e": 0.14}], "angles_degrees": {"F–Mo–F": [86, 87, 88, 92, 96, 172, 176], "F–Mo–N": [88, 92, 94, 95, 174]}, "zero_point_energy_eV": 5.711, "atoms_Å": "Mo 0.000 0.000 0.000; F -0.160 1.518 -1.077; F 0.344 1.152 1.407; F 1.796 0.047 -0.411; F -1.781 0.068 0.475; F -0.513 -0.981 -1.486; C 2.081 -0.873 2.635; C 1.550 -1.988 1.737; C 2.624 -2.530 0.788; N 0.330 -1.569 1.001; C -0.800 -2.548 1.052; C -1.412 -2.537 2.453; C -0.389 -3.936 0.565; H 2.884 -1.283 3.266; H 2.496 -0.040 2.051; H 1.291 -0.476 3.288; H 1.231 -2.813 2.390; H 3.438 -2.962 1.392; H 2.230 -3.318 0.133; H 3.045 -1.733 0.163; H -1.564 -2.183 0.356; H -2.308 -3.176 2.463; H -0.714 -2.923 3.212; H -1.713 -1.517 2.733; H -1.287 -4.572 0.535; H 0.341 -4.422 1.229; H 0.025 -3.887 -0.452"}}, {"species": "MoF5(NiPr2)⁺", "spin": "doublet", "⟨S²⟩_in_ωB97M-V": 0.76, "starts_relaxed": {"by the learned potential": 28, "by DFT": 2}, "in_ωB97X-D3(BJ)": {"parts": [{"part": "Mo", "count": 1, "Hirshfeld_charge_e": 1.18, "Hirshfeld_spin": 0.03}, {"part": "F", "count": 1, "distances_Å": {"Mo–F": 1.79}, "Hirshfeld_charge_e": -0.12, "Hirshfeld_spin": -0.01}, {"part": "F", "count": 4, "distances_Å": {"Mo–F": 1.8}, "Hirshfeld_charge_e": -0.13, "Hirshfeld_spin": 0.02}, {"part": "NiPr2", "count": 1, "distances_Å": {"Mo–N": 2.15}, "Hirshfeld_charge_e": 0.48, "Hirshfeld_spin": 0.92}], "angles_degrees": {"F–Mo–F": [88, 89, 90, 91, 94, 98, 168, 171], "F–Mo–N": [81, 85, 86, 87, 175]}, "zero_point_energy_eV": 5.699, "atoms_Å": "Mo 0.000 0.000 0.000; F -0.296 1.461 -0.991; F 0.234 0.817 1.587; F 1.783 0.022 -0.246; F -1.736 -0.216 0.444; F -0.211 -1.143 -1.384; C 2.068 -1.136 2.671; C 1.527 -2.241 1.762; C 2.582 -2.733 0.748; N 0.306 -1.851 1.050; C -0.805 -2.811 1.072; C -1.459 -2.706 2.467; C -0.401 -4.243 0.713; H 2.884 -1.570 3.268; H 2.485 -0.289 2.111; H 1.300 -0.769 3.366; H 1.247 -3.098 2.390; H 3.412 -3.164 1.327; H 2.186 -3.514 0.087; H 2.981 -1.912 0.140; H -1.538 -2.472 0.329; H -2.370 -3.323 2.459; H -0.791 -3.087 3.254; H -1.748 -1.673 2.707; H -1.319 -4.850 0.706; H 0.287 -4.695 1.440; H 0.041 -4.295 -0.292"}}, {"species": "MoF5(NiPr2)⁻", "spin": "doublet", "⟨S²⟩_in_ωB97M-V": 0.76, "starts_relaxed": {"by the learned potential": 28, "by DFT": 3}, "in_ωB97X-D3(BJ)": {"parts": [{"part": "Mo", "count": 1, "Hirshfeld_charge_e": 0.85, "Hirshfeld_spin": 0.84}, {"part": "F", "count": 1, "distances_Å": {"Mo–F": 1.945}, "Hirshfeld_charge_e": -0.38, "Hirshfeld_spin": 0.05}, {"part": "F", "count": 2, "distances_Å": {"Mo–F": 1.886}, "Hirshfeld_charge_e": -0.29, "Hirshfeld_spin": 0.02}, {"part": "F", "count": 2, "distances_Å": {"Mo–F": 1.908}, "Hirshfeld_charge_e": -0.29, "Hirshfeld_spin": 0.04}, {"part": "NiPr2", "count": 1, "distances_Å": {"Mo–N": 1.943}, "Hirshfeld_charge_e": -0.29, "Hirshfeld_spin": -0.02}], "angles_degrees": {"F–Mo–F": [86, 87, 88, 90, 91, 174, 177], "F–Mo–N": [90, 91, 95, 176]}, "zero_point_energy_eV": 5.651, "atoms_Å": "Mo 0.000 0.000 0.000; F -0.271 1.560 -1.130; F 0.267 1.166 1.459; F 1.855 0.089 -0.437; F -1.854 0.022 0.461; F -0.362 -1.028 -1.551; C 2.048 -0.925 2.615; C 1.492 -2.047 1.736; C 2.570 -2.587 0.785; N 0.277 -1.631 1.018; C -0.833 -2.595 1.072; C -1.461 -2.625 2.470; C -0.458 -3.992 0.566; H 2.883 -1.311 3.227; H 2.417 -0.090 2.004; H 1.269 -0.530 3.283; H 1.208 -2.871 2.415; H 3.443 -2.939 1.362; H 2.192 -3.429 0.187; H 2.892 -1.795 0.096; H -1.600 -2.211 0.388; H -2.350 -3.280 2.481; H -0.757 -3.003 3.230; H -1.772 -1.609 2.752; H -1.359 -4.628 0.533; H 0.279 -4.494 1.215; H -0.046 -3.928 -0.453"}}], "notes_on_the_results": {"doubts": ["ωB97M-V lies 0.32 eV outside the other functionals' range for e⁻ + MoF5(NiPr2) → MoF5⁻ + NiPr2⁺ (rearranged) + e⁻, so the main value is unsure. In smaller compounds of transition metals where it did so, CCSD(T) usually lay towards the others.", "In the reference determinant of B2GP-PLYP-D3(BJ), MoF5(NiPr2) at the anion's structure is a mixture of spins (⟨S²⟩ is 0.72, against 0.00 for a pure singlet), which makes B2GP-PLYP-D3(BJ) less sure."]}, "run_times": ["ωB97X-D3(BJ) relaxations of a neutral species, with its vibrations, and its single points in four functionals and with spin–orbit coupling, and its ions at that structure, its Hartree–Fock orbitals and its dipole in small fields, in PySCF (27 atoms): 3,282 s on 16 vCPUs (AMD EPYC).", "search over the ions' shapes, conformers and spins, with the learned potential OrbMol-v2, 3 runs (6 to 27 atoms): 24 to 314 s each on 4 vCPUs (AMD EPYC).", "ωB97X-D3(BJ) relaxations of a cation, with its vibrations, and its single points in four functionals and with spin–orbit coupling, in PySCF (27 atoms): 3,274 s on 16 vCPUs (AMD EPYC).", "ωB97X-D3(BJ) relaxations of an anion, with its vibrations, and its single points in four functionals and with spin–orbit coupling, in PySCF (27 atoms): 3,694 s on 16 vCPUs (AMD EPYC).", "search over shapes, conformers and spins, with the learned potential OrbMol-v2 (26 atoms): 101 s on 4 vCPUs (Intel Xeon).", "ωB97X-D3(BJ) relaxations of a neutral species, with its vibrations, and its single points in four functionals and with spin–orbit coupling, in PySCF (26 atoms): 2,161 s on 16 vCPUs (AMD EPYC).", "ωB97X-D3(BJ) relaxations of a neutral species, with its vibrations, and its single points in four functionals and with spin–orbit coupling, and its ions at that structure, its Hartree–Fock orbitals and its dipole in small fields, in PySCF, 2 runs (1 to 6 atoms): 14 to 925 s each on 4 vCPUs (AMD EPYC).", "ωB97X-D3(BJ) relaxations of a cation, with its vibrations, and its single points in four functionals and with spin–orbit coupling, in PySCF, 2 runs (1 to 6 atoms): 10 to 471 s each on 4 vCPUs (AMD EPYC).", "ωB97X-D3(BJ) relaxations of an anion, with its vibrations, and its single points in four functionals and with spin–orbit coupling, in PySCF, 2 runs (1 to 6 atoms): 13 to 2,392 s each on 4 vCPUs (AMD EPYC).", "ωB97X-D3(BJ) relaxations of a neutral species, with its vibrations, and its single points in four functionals and with spin–orbit coupling, and its ions at that structure, its Hartree–Fock orbitals and its dipole in small fields, in PySCF (21 atoms): 1,342 s on 8 vCPUs (AMD EPYC).", "ωB97X-D3(BJ) relaxations of a cation, with its vibrations, and its single points in four functionals and with spin–orbit coupling, in PySCF (21 atoms): 975 s on 8 vCPUs (Intel Xeon).", "ωB97X-D3(BJ) relaxations of an anion, with its vibrations, and its single points in four functionals and with spin–orbit coupling, in PySCF (21 atoms): 511 s on 8 vCPUs (AMD EPYC).", "a repeat of two charges' ωB97M-V single points, for the orbital between them, in PySCF (27 atoms): 600 s on 16 vCPUs (AMD EPYC)."]}